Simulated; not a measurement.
{"formula": "KCaNpBr6", "space_group": "P-31c", "property": "electric field gradients and quadrupole couplings", "method": {"name": "r²SCAN+U (U = 1 eV on Np)", "program": "dft", "known_error": "In our tests on 74 crystals, none a known magnet or with a U, 83 quadrupole couplings lay typically 10% from the measured ones, but small ones can be far off, and in four salts with nearly degenerate d orbitals Fe's Mössbauer splittings were mostly 1.6 to 3 times too large."}, "notes": ["The gradients are for atoms at rest. Vzz is the tensor's principal value of largest size. A coupling is the size of eQVzz/h, for the isotope's tabulated quadrupole moment Q (Stone, IAEA, INDC(NDS)-0833, 2021).", "Spin–orbit coupling is left out, which can move the gradients at and beside Np. In our tests it moved some heavy elements' by next to nothing, and Bi's in Bi₂Se₃ by over half.", "The gradients are those of the magnetic state, whose order, uneven filling of the orbitals or slight distortion can give a site a gradient or an asymmetry that the structure's symmetry forbids. Where it makes a site's atoms differ, the largest is given. An NQR line leaves out the hyperfine field of that order, which would split it.", "The remaining notes are on the crystal's structure and ground state.", "The ground state's moments on neptunium are the spins alone, without the orbital moments that spin–orbit coupling brings. The real moments on neptunium, and their order, may be quite different, or they may vanish.", "With spin–orbit coupling a gap in r²SCAN+U is usually too narrow, so it needn't be nearer the real one than the gap without.", "r²SCAN+U can choose the wrong magnetic order, or give one to a crystal that really has none."], "caution": "The crystal's structure or ground state is in some doubt; see the notes after the results.", "values": {"sites": {"K": {"Vzz_1e21_V_per_m2": 0.0}, "Ca": {"Vzz_1e21_V_per_m2": 0.27, "asymmetry": 0.0, "isotope": "43Ca", "quadrupole_coupling_size_MHz": 0.265, "highest_NQR_line_MHz": 0.057}, "Np": {"Vzz_1e21_V_per_m2": null}, "Br": {"Vzz_1e21_V_per_m2": -7.53, "asymmetry": 0.46, "Vzz_axis": "at 85° to its shortest bond (to Ca)", "isotope": "79Br", "quadrupole_coupling_size_MHz": 56.2, "highest_NQR_line_MHz": 29.1}}}, "structure": {"cell": {"a": 7.557, "c": 13.907}, "sites": [["K", "2b", 0, 0, 0], ["Ca", "2c", "1/3", "2/3", 0.25], ["Np", "2d", "2/3", "1/3", 0.25], ["Br", "12i", -0.0021, 0.3621, 0.6335]], "relaxed_in": "r²SCAN+U (U = 1 eV on Np)", "starting_structure": "a calculated one from the Alexandria database"}, "ground_state": {"method": "r²SCAN+U", "program": "dft", "energy_above_hull_meV_per_atom": 24, "magnetic_order": "ferromagnetic", "kind_of_order_is_decided_in_this_method": false}, "notes_on_the_results": {"notes": ["In 10²¹ V/m², Vzz comes out as +8.46 (asymmetry 0.00) at Np. That isn't given as a value, since the f shell may be partly filled, and this calculation can't be relied on for which of its orbitals are filled.", "By Löwdin's projections, Br's p orbital along the axis of Vzz holds 1.88 electrons, and the two across it 1.80 each on average. These counts move charge from anions to cations, so they compare only between sites with like neighbours, and to about 0.03 electron. In our tests an imbalance of under 0.2 electron followed the gradient poorly.", "At K, Vzz is under 0.005 in size, and is counted as zero.", "The remaining notes are on the crystal's structure and ground state.", "The magnetic order is undecided, since the lowest states are too close to rank with confidence. The spins lie 7.6 Å or more apart and hardly couple, so they would be paramagnetic at all but the lowest temperatures.", "The electrons with a U may settle in several states, and this is the lowest that a search found in this cell."]}, "run_times": {"this_property": ["r²SCAN+U single point with electric field gradients (18 atoms, 75 k-points, spin-polarised): 28 s on 16 vCPUs (Intel Xeon).", "r²SCAN+U single point (18 atoms, 75 k-points, spin-polarised): 42 s on 16 vCPUs (Intel Xeon).", "Together these used 19 vCPU-minutes."]}}